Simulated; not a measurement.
{"formula": "Ba3Al2N4", "space_group": "C2/c", "property": "refractive index and optical absorption", "method": {"name": "r²SCAN by independent particles, moved to HSE06's gap, without excitons, local fields, phonons or spin–orbit coupling", "program": "dft", "known_error": "In our tests on 54 crystals with direct gaps over 1.2 eV, it missed the refractive index measured below the gap by 3% on average, while Abbe numbers were about a quarter too high, and absorption near the edge was often only half the measured."}, "notes": ["The onsets share the error of HSE06's gap. In our tests on 150 semiconductors to which it gave 1 to 4 eV, HSE06 missed the measured gap by 0.3 eV on average, and was up to about 1 eV too narrow in ionic ones.", "The remaining notes are on the crystal's structure and ground state.", "The gap in r²SCAN is typically 20 to 30% too narrow, by our tests."], "values": {"refractive_index_at_long_wavelengths": 2.41, "electronic_permittivity": 5.83, "refractive_index_at_589_nm": 2.61, "refractive_index_at_589_nm_by_polarisation": {"along b": 2.55, "at 24° from c": 2.57, "at 21° from a": 2.72}, "birefringence_at_long_wavelengths": 0.115, "birefringence_at_589_nm": 0.171, "abbe_number": null, "onset_of_direct_absorption_at_1_per_μm_eV": 2.5, "onset_above_band_gap_eV": 0.23, "onset_of_direct_absorption_at_10_per_μm_eV": 2.84, "direct_absorption_at_589_nm_per_μm": 0, "efficiency_of_an_ideal_solar_cell_0.5_μm_thick_by_direct_absorption_percent": 11.7}, "structure": {"cell": {"a": 11.889, "b": 8.981, "c": 5.905, "beta": 93.47}, "sites": [["Ba", "4e", 0, 0.1008, 0.25], ["Ba", "8f", 0.1243, 0.3623, 0.5727], ["Al", "8f", 0.2138, 0.1181, 0.9361], ["N", "8f", 0.1353, 0.2978, 0.0195], ["N", "8f", 0.187, 0.0514, 0.6289]], "relaxed_in": "r²SCAN", "starting_structure": "a calculated one from the Alexandria database"}, "ground_state": {"method": "r²SCAN", "program": "dft", "energy_above_hull_meV_per_atom": 91, "magnetic_order": "none"}, "notes_on_the_results": {"notes": ["Every transition is moved up by 0.63 eV, which makes the least direct gap 2.39 eV, as in HSE06. The band gap in HSE06 is 2.27 eV, and without phonons nothing is absorbed between the two.", "The transition across r²SCAN's least direct gap, at Γ, is weak: its Kane energy 2|p|²/m is 0.17 eV, as a mean over polarisations. The first transition at that point whose mean Kane energy is 1 eV or more lies 1.48 eV higher.", "Some polarisation reaches 1 per μm at 2.48 eV, and at 2.62 eV all of them do, a spread of 0.14 eV. The first polarisation lies at 3° from a and the last at 19° from c, 77° apart.", "Up to 9 eV, the mean ε₂, smoothed by 0.1 eV, has a peak of 7.6 at 6.6 eV.", "The mean index rises by 0.2879 from 656 to 486 nm, for an Abbe number of 5.6, which doesn't count, since the crystal absorbs at or near those wavelengths.", "Sunlight (AM1.5G) offers 9.5 mA/cm² above the band gap of 2.27 eV, of which a film 500 nm thick on a mirror, with no reflection at its front, absorbs 6.5 by direct transitions. With only the radiative loss of a perfect absorber with that gap, a film's efficiency would be 11.7%.", "The remaining notes are on the crystal's structure and ground state.", "The crystal lies 91 meV per atom above another structure of this formula, one from the Materials Project in space group Pnna."]}, "run_times": {"this_property": ["HSE06 single point with band energies (18 atoms, 36 k-points, bands at 5 k-points): 24 s on 16 vCPUs (Intel Xeon).", "r²SCAN single point with independent-particle optics (18 atoms, 60 k-points, 149 bands, k·p interpolation between the k-points): 83 s on 4 vCPUs (Intel Xeon).", "r²SCAN single point with independent-particle optics (18 atoms, 60 k-points, 1 k-point for the optics, 58 empty bands): 32 s on 4 vCPUs (Intel Xeon).", "Together these used 14 vCPU-minutes."]}}